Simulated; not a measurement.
{"formula": "K3Ni2SbO6", "space_group": "C2/m", "property": "band gap", "method": {"name": "HSE06, without phonons or spin–orbit coupling, but for the values that name the coupling", "program": "dft", "known_error": "In our tests on 44 magnetic insulators of 3d metals, HSE06 missed the measured gap, mostly an edge of absorption, by 0.7 eV on average, and was usually too wide."}, "notes": ["Whether the gap is direct is judged in the zone of the magnetic cell, which is twice as large as the crystal's primitive cell and folds its bands.", "Excitations within a partly filled d shell can absorb light far below this gap.", "That is with the moments along c, and is only an estimate, since a magnet's band edges may be other states in the two methods.", "The remaining notes are on the crystal's structure and ground state.", "r²SCAN+U can choose the wrong magnetic order, or give one to a crystal that really has none."], "values": {"band_gap_eV": 4.23, "gap_type": "indirect", "least_direct_gap_eV": 4.28, "band_gap_with_spin_orbit_eV": 4.23, "sizes_of_the_largest_moments_within_atomic_spheres_μB": {"Ni": 1.72}}, "structure": {"cell": {"a": 5.433, "b": 9.419, "c": 6.26, "beta": 106.62}, "sites": [["K", "2a", 0, 0, 0], ["K", "4g", 0, 0.3242, 0], ["Ni", "4h", 0, 0.1664, 0.5], ["Sb", "2d", 0, 0.5, 0.5], ["O", "4i", 0.2442, 0, 0.68], ["O", "8j", 0.2174, 0.3419, 0.6763]], "relaxed_in": "r²SCAN+U (U = 2.4 eV on Ni)", "starting_structure": "a calculated one from the Alexandria database"}, "ground_state": {"method": "r²SCAN+U", "program": "dft", "energy_above_hull_meV_per_atom": 8, "band_gap_eV": 3.26, "band_gap_with_spin_orbit_eV": 3.26, "magnetic_order": "antiferromagnetic"}, "notes_on_the_results": {"notes": ["Spin–orbit coupling doesn't change the gap in r²SCAN+U on this structure, and so is taken not to change HSE06's."]}, "run_times": {"this_property": ["HSE06 single point with band energies (24 atoms, 18 k-points, bands at 6 k-points, spin-polarised): 47 s on 16 vCPUs (Intel Xeon)."]}}